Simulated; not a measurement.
{"formula": "Rb2LiCoO4", "space_group": "Fddd", "property": "magnetic ground state among collinear orders", "method": {"name": "r²SCAN+U (U = 2.3 eV on Co)", "program": "dft", "known_error": "On oxides and halides with a U in our tests, it told rightly whether a magnet has a net moment or is an antiferromagnet in 158 of 184, missed measured ordered moments by 0.3 μB on average, and gave an order to 10 of 11 that really have none. Its competing phases and elements may have used any of our builds. Put on one zero, their energies agreed within 0.13 meV per atom in nine of ten, but about one magnetic run in fifty ended in another state."}, "notes": ["The moments are spins alone, and a site's is that within a sphere whose radius is about 0.4 of its atom's shortest bond.", "In our tests on oxides, the gap in r²SCAN with a U missed measured ones by 0.5 eV on average, and was about as often too wide as too narrow."], "caution": "Some of these results are doubtful; see the notes after them.", "structure": {"origin_choice": 2, "cell": {"a": 4.873, "b": 11.799, "c": 19.442}, "sites": [["Rb", "16g", 0.125, 0.125, 0.2998], ["Li", "8a", 0.125, 0.125, 0.125], ["Co", "8b", 0.125, 0.125, 0.625], ["O", "32h", 0.1022, 0.2844, 0.8342]], "relaxed_in": "r²SCAN+U (U = 2.3 eV on Co)", "starting_structure": "a calculated one from the Alexandria database"}, "values": {"magnetic_order": "antiferromagnetic", "kind_of_order_is_decided_in_this_method": true, "net_moment_μB_per_formula_unit": 0.0, "site_moments_μB": {"Co": [2.33, -2.33], "O": [0.29, -0.29]}, "list_of_orders": [{"order": "the ground state's order (spins opposed in all of the Co–Co pairs at 4.87 Å, 3/4 at 5.81 Å and half at 6.38 Å)", "energy_meV_per_magnetic_atom": -21}, {"order": "spins opposed in all of the Co–Co pairs at 4.87 Å, 1/4 at 5.81 Å and half at 6.38 Å", "energy_meV_per_magnetic_atom": -20}, {"order": "spins opposed in none of the Co–Co pairs at 4.87 Å, half at 5.81 Å and all at 6.38 Å", "energy_meV_per_magnetic_atom": -2.2}, {"order": "spins opposed in none of the Co–Co pairs at 4.87 Å, all at 5.81 Å and none at 6.38 Å", "energy_meV_per_magnetic_atom": -0.4}, {"order": "parallel spins", "energy_meV_per_magnetic_atom": 0}]}, "ground_state": {"method": "r²SCAN+U", "program": "dft", "energy_above_hull_meV_per_atom": 110}, "notes_on_the_results": {"notes": ["By their coarse meshes of k-points, the list's energies can be several meV off.", "Spins are opposed in all of the Co–Co pairs at 4.87 Å and in 3/4 at 5.81 Å. The spins form (111) layers 1.1 to 3.3 Å apart, two up and two down.", "This is the lowest state found from seven collinear starts. The list's distances and energies, per Co, are from rougher runs with fewer k-points, on the structure relaxed from parallel spins. With the full k-points, and relaxed only where that promised a gain, this state lies 21 meV per Co below parallel spins. Relaxing this order promised next to no gain, so its structure is the one to which the parallel start relaxed. The list leaves out further states, from −0.2 up.", "The electrons with a U may settle in several states, and this is the lowest that a search found in this cell."]}}